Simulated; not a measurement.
{"formula": "SrHfVO5", "space_group": "C2/c", "property": "magnetic ground state among collinear orders", "method": {"name": "r²SCAN+U (U = 1 eV on V)", "program": "dft", "known_error": "On oxides and halides with a U in our tests, it told rightly whether a magnet has a net moment or is an antiferromagnet in 158 of 184, missed measured ordered moments by 0.3 μB on average, and gave an order to 10 of 11 that really have none. Its competing phases and elements may have used any of our builds. Put on one zero, their energies agreed within 0.13 meV per atom in nine of ten, but about one magnetic run in fifty ended in another state."}, "notes": ["The moments are spins alone, and a site's is that within a sphere whose radius is about 0.4 of its atom's shortest bond.", "The values with spin–orbit coupling rest on a further run, with no atom moved and the spins started along c. All the others leave it out.", "A U can give moments to a compound with one d electron that really has none, as it does the metal SrVO₃, and VO₂, whose ions really pair."], "caution": "Some of these results are doubtful; see the notes after them.", "structure": {"cell": {"a": 6.863, "b": 9.468, "c": 7.537, "beta": 112.28}, "sites": [["Sr", "4e", 0, 0.3279, 0.25], ["Hf", "4a", 0, 0, 0], ["V", "4e", 0, 0.6792, 0.25], ["O", "4e", 0, 0.0733, 0.25], ["O", "8f", 0.0953, 0.2053, 0.61], ["O", "8f", 0.1785, 0.4412, 0.915]], "relaxed_in": "r²SCAN+U (U = 1 eV on V)", "starting_structure": "a calculated one from the Alexandria database"}, "values": {"magnetic_order": "ferromagnetic", "kind_of_order_is_decided_in_this_method": false, "net_moment_μB_per_formula_unit": 1.0, "magnetisation_T": 0.1, "site_moments_μB": {"V": 0.73}, "with_spin_orbit": {"sizes_of_spin_moments_μB": {"V": 0.73}, "net_spin_moment_μB_per_formula_unit": 1.0}, "without_it_on_the_same_k_points": {"sizes_of_spin_moments_μB": {"V": 0.73}, "net_spin_moment_μB_per_formula_unit": 1.0}}, "ground_state": {"method": "r²SCAN+U", "program": "dft", "energy_above_hull_meV_per_atom": 66}, "notes_on_the_results": {"notes": ["The lowest orders that were compared lie within 1 meV per magnetic atom of each other, so in this method the crystal would order only below about 10 K, if at all, unless other pairs of spins couple more strongly.", "In a separate calculation of its elastic constants at 0 K, a strain lowered the structure's energy, so it came out mechanically unstable. These values are for it undistorted.", "The magnetic order is undecided, since the lowest states are too close to rank with confidence. One of them has opposed spins and no net moment, and the values are for another.", "This is the lowest state found from 11 collinear starts. With the full k-points, and relaxed only where that promised a gain, the best other state, in which the share of V–V pairs that are opposed is all at 4.24 Å and all at 5.07 Å, lies within 0.1 meV per V of it. The gap depends on the order: in r²SCAN+U and on the same k-points, another state, with opposed spins and no net moment, has a gap that is 0.31 eV wider.", "The electrons with a U may settle in several states, and this is the lowest that a search found in this cell."]}}